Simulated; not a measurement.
{"series": "H that takes the H off one passivated site (at H123, a dangling bond on Si, backed by two O and one Si) in a stack of SiO₂ on Si(110), by that H", "what_changes": "that H", "about": "These values are gathered from the members' own records, and the series may have further members that aren't given here. A pair of members is compared in the methods that have both. The methods disagree on it if two put it in opposite orders, each by more than any stated margin, and it's otherwise too close to tell if one is within that margin. Signs are counted likewise. A percentage is null where the mean size is within the margin. Agreement between methods doesn't show that they're right.", "quantities": [{"quantity": "the barrier from the start, in eV", "methods_and_checks": ["Plane-wave PAW DFT, with waves that fade out about a cutoff of 510 eV and end at 561, the one k-point (¼, ¼, ¼) and 0.01 eV of Gaussian smearing. A learned potential proposed each route, and r²SCAN and HSE06 each relaxed its ends and its elastic band, unless a member's note says otherwise. The other hybrids are single points on HSE06's path, and the other functionals on r²SCAN's. Each member has its own lowest route, so the partner atoms can differ, as well as what the series changes. A route has a start and an end. Each is this route's own local minimum, with the reactants or the products side by side, and their lowest form can lie well under it. A site alone was relaxed once from the clean stack's structure, with no search for lower forms. Against 10 measured activation energies of H₂'s reaction with dangling bonds and of the H's loss, with zero-point terms, HSE06 was 0.35 eV off on average (16% of their size). That missed our marks, but beat predicting no change between like cases. The others' mean misses were: HISS 0.36 eV (17%), r²SCAN 0.39 eV (18%). At the Si and Ge of a channel, its barriers counted from H₂ in the gas were on average 0.33 eV too low (21%), and its energies to free an H atom 0.48 eV too high (18%). Some of the measured barriers count from H₂ dissolved in the oxide, which could move that first error by 0.1 eV (6%) either way. Those are all in Si, SiGe, SiC or SiO₂, and no other material's, passivant's or step's energy was checked. For SiO₂ on Si(110), the HSE06 barrier for holes from Si into amorphous SiO₂, as a mean over its interfaces, is 0.91 eV (20%) under the median of 4 laboratories' measurements. For SiO₂ on Si(110), the HSE06 barrier for electrons from the valence edge of Si into amorphous SiO₂, as a mean over its interfaces, is 0.33 eV (8%) under the median of 2 laboratories' measurements."], "members": [{"member": "H in a bond of the channel, with the charge +1", "note": "The step is Si–H + H in a bond of the channel → bare Si + H₂, in a cell of charge +1.", "HSE06": 1.45, "HISS": 1.64, "r²SCAN": 1.41}, {"member": "H in a bond of the channel, with the charge −1", "note": "The step is Si–H + H in a bond of the channel → bare Si + H₂, in a cell of charge −1. In HSE06 and r²SCAN H233 starts on Si117 alone, and not midway in a bond. In r²SCAN another route's end, with the products placed otherwise, lies 0.39 eV under this one's, so the barrier from there is that much higher.", "HSE06": 1.78, "HISS": 1.98, "r²SCAN": 1.7}, {"member": "a proton on an anion", "note": "The step is Si–H + H on an anion → bare Si + H₂, in a cell of charge +1.", "HSE06": 0.45, "HISS": 0.56, "r²SCAN": 0.33}], "agreement": {"margin": 0.05, "all methods": {"on_each_member's_sign": {"agree": 3, "disagree": 0}, "on_each_pair's_order": {"agree": 3, "disagree": 0}}, "HISS against HSE06": {"on_each_member's_sign": {"agree": 3, "disagree": 0}, "on_each_pair's_order": {"agree": 3, "disagree": 0}, "mean_difference": 0.167, "mean_absolute_difference_as_percent_of_the_mean_size": 13.6, "mean_absolute_difference_in_changes_between_members_as_percent_of_their_mean_size": 6.8}, "r²SCAN against HSE06": {"on_each_member's_sign": {"agree": 3, "disagree": 0}, "on_each_pair's_order": {"agree": 3, "disagree": 0}, "mean_difference": -0.08, "mean_absolute_difference_as_percent_of_the_mean_size": 6.5, "mean_absolute_difference_in_changes_between_members_as_percent_of_their_mean_size": 6.0}}}, {"quantity": "the reverse barrier, in eV", "methods_and_checks": ["Plane-wave PAW DFT, with waves that fade out about a cutoff of 510 eV and end at 561, the one k-point (¼, ¼, ¼) and 0.01 eV of Gaussian smearing. A learned potential proposed each route, and r²SCAN and HSE06 each relaxed its ends and its elastic band, unless a member's note says otherwise. The other hybrids are single points on HSE06's path, and the other functionals on r²SCAN's. Each member has its own lowest route, so the partner atoms can differ, as well as what the series changes. A route has a start and an end. Each is this route's own local minimum, with the reactants or the products side by side, and their lowest form can lie well under it. A site alone was relaxed once from the clean stack's structure, with no search for lower forms. Against 10 measured activation energies of H₂'s reaction with dangling bonds and of the H's loss, with zero-point terms, HSE06 was 0.35 eV off on average (16% of their size). That missed our marks, but beat predicting no change between like cases. The others' mean misses were: HISS 0.36 eV (17%), r²SCAN 0.39 eV (18%). At the Si and Ge of a channel, its barriers counted from H₂ in the gas were on average 0.33 eV too low (21%), and its energies to free an H atom 0.48 eV too high (18%). Some of the measured barriers count from H₂ dissolved in the oxide, which could move that first error by 0.1 eV (6%) either way. Those are all in Si, SiGe, SiC or SiO₂, and no other material's, passivant's or step's energy was checked. For SiO₂ on Si(110), the HSE06 barrier for holes from Si into amorphous SiO₂, as a mean over its interfaces, is 0.91 eV (20%) under the median of 4 laboratories' measurements. For SiO₂ on Si(110), the HSE06 barrier for electrons from the valence edge of Si into amorphous SiO₂, as a mean over its interfaces, is 0.33 eV (8%) under the median of 2 laboratories' measurements."], "members": [{"member": "H in a bond of the channel, with the charge +1", "note": "The step is Si–H + H in a bond of the channel → bare Si + H₂, in a cell of charge +1.", "HSE06": 1.24, "HISS": 1.38, "r²SCAN": 1.17}, {"member": "H in a bond of the channel, with the charge −1", "note": "The step is Si–H + H in a bond of the channel → bare Si + H₂, in a cell of charge −1. In HSE06 and r²SCAN H233 starts on Si117 alone, and not midway in a bond. In r²SCAN another route's end, with the products placed otherwise, lies 0.39 eV under this one's, so the barrier from there is that much higher.", "HSE06": 0.57, "HISS": 0.69, "r²SCAN": 0.52}, {"member": "a proton on an anion", "note": "The step is Si–H + H on an anion → bare Si + H₂, in a cell of charge +1.", "HSE06": 0.33, "HISS": 0.41, "r²SCAN": 0.31}], "agreement": {"margin": 0.05, "all methods": {"on_each_member's_sign": {"agree": 3, "disagree": 0}, "on_each_pair's_order": {"agree": 3, "disagree": 0}}, "HISS against HSE06": {"on_each_member's_sign": {"agree": 3, "disagree": 0}, "on_each_pair's_order": {"agree": 3, "disagree": 0}, "mean_difference": 0.113, "mean_absolute_difference_as_percent_of_the_mean_size": 15.9, "mean_absolute_difference_in_changes_between_members_as_percent_of_their_mean_size": 6.6}, "r²SCAN against HSE06": {"on_each_member's_sign": {"agree": 3, "disagree": 0}, "on_each_pair's_order": {"agree": 3, "disagree": 0}, "mean_difference": -0.0467, "mean_absolute_difference_as_percent_of_the_mean_size": 6.5, "mean_absolute_difference_in_changes_between_members_as_percent_of_their_mean_size": 5.5}}}, {"quantity": "the reaction energy, in eV", "methods_and_checks": ["Plane-wave PAW DFT, with waves that fade out about a cutoff of 510 eV and end at 561, the one k-point (¼, ¼, ¼) and 0.01 eV of Gaussian smearing. A learned potential proposed each route, and r²SCAN and HSE06 each relaxed its ends and its elastic band, unless a member's note says otherwise. The other hybrids are single points on HSE06's path, and the other functionals on r²SCAN's. Each member has its own lowest route, so the partner atoms can differ, as well as what the series changes. A route has a start and an end. Each is this route's own local minimum, with the reactants or the products side by side, and their lowest form can lie well under it. A site alone was relaxed once from the clean stack's structure, with no search for lower forms. Against 10 measured activation energies of H₂'s reaction with dangling bonds and of the H's loss, with zero-point terms, HSE06 was 0.35 eV off on average (16% of their size). That missed our marks, but beat predicting no change between like cases. The others' mean misses were: HISS 0.36 eV (17%), r²SCAN 0.39 eV (18%). At the Si and Ge of a channel, its barriers counted from H₂ in the gas were on average 0.33 eV too low (21%), and its energies to free an H atom 0.48 eV too high (18%). Some of the measured barriers count from H₂ dissolved in the oxide, which could move that first error by 0.1 eV (6%) either way. Those are all in Si, SiGe, SiC or SiO₂, and no other material's, passivant's or step's energy was checked. For SiO₂ on Si(110), the HSE06 barrier for holes from Si into amorphous SiO₂, as a mean over its interfaces, is 0.91 eV (20%) under the median of 4 laboratories' measurements. For SiO₂ on Si(110), the HSE06 barrier for electrons from the valence edge of Si into amorphous SiO₂, as a mean over its interfaces, is 0.33 eV (8%) under the median of 2 laboratories' measurements."], "members": [{"member": "H in a bond of the channel, with the charge +1", "note": "The step is Si–H + H in a bond of the channel → bare Si + H₂, in a cell of charge +1.", "HSE06": 0.22, "HISS": 0.26, "r²SCAN": 0.24}, {"member": "H in a bond of the channel, with the charge −1", "note": "The step is Si–H + H in a bond of the channel → bare Si + H₂, in a cell of charge −1. In HSE06 and r²SCAN H233 starts on Si117 alone, and not midway in a bond. In r²SCAN another route's end, with the products placed otherwise, lies 0.39 eV under this one's, so the barrier from there is that much higher.", "HSE06": 1.21, "HISS": 1.29, "r²SCAN": 1.17}, {"member": "a proton on an anion", "note": "The step is Si–H + H on an anion → bare Si + H₂, in a cell of charge +1.", "HSE06": 0.12, "HISS": 0.15, "r²SCAN": 0.02}], "agreement": {"margin": 0.05, "all methods": {"on_each_member's_sign": {"agree": 2, "disagree": 0, "too_close_to_tell": 1}, "on_each_pair's_order": {"agree": 3, "disagree": 0}}, "HISS against HSE06": {"on_each_member's_sign": {"agree": 3, "disagree": 0}, "on_each_pair's_order": {"agree": 3, "disagree": 0}, "mean_difference": 0.05, "mean_absolute_difference_as_percent_of_the_mean_size": 9.7, "mean_absolute_difference_in_changes_between_members_as_percent_of_their_mean_size": 4.6}, "r²SCAN against HSE06": {"on_each_member's_sign": {"agree": 2, "disagree": 0, "too_close_to_tell": 1}, "on_each_pair's_order": {"agree": 3, "disagree": 0}, "mean_difference": -0.04, "mean_absolute_difference_as_percent_of_the_mean_size": 10.3, "mean_absolute_difference_in_changes_between_members_as_percent_of_their_mean_size": 11.0}}}]}